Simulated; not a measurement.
{"formula": "WRuPd", "space_group": "Cmcm", "property": "relaxed structure and formation energy", "method": {"name": "r²SCAN", "program": "dft", "known_error": "On alloys and other crystals with few anions or none in our tests, it missed measured formation enthalpies by 0.05 eV per atom and volumes by 1.5% on average. Its competing phases and elements may have used any of our builds. Put on one zero, their energies agreed within 0.13 meV per atom in nine of ten, but about one magnetic run in fifty ended in another state."}, "notes": ["A learned potential took the relaxation's first steps, and DFT finished it. No distortion of lower symmetry was looked for, except any that an order of spins or orbitals brings, so the crystal may be unstable against one.", "The values with spin–orbit coupling rest on a further run, with no atom moved. All the others leave it out.", "The hull is built from a list of measured and predicted phases of these elements, in the same method. Most of those were relaxed by a learned potential and then loosely by DFT, which in a few left the potential's cell as it was.", "In our tests the cohesive energies of 22 transition metals missed by 0.4 eV per atom on average, and a compound carries its elements' errors in proportion.", "The states at the Fermi level are averaged over about 0.1 eV.", "The formation energy is relative to bcc W, hcp Ru and fcc Pd (ferromagnetic in r²SCAN, unlike the real metal; the moments lower that metal by about 10 meV per Pd atom).", "Our list of phases has no other structure of this formula, so none was compared."], "structure": {"cell": {"a": 2.832, "b": 14.143, "c": 4.389}, "sites": [["W", "4c", 0, 0.1021, 0.25], ["Ru", "4c", 0, 0.4416, 0.25], ["Pd", "4c", 0, 0.7728, 0.25]], "relaxed_in": "r²SCAN", "before_relaxation": {"source": "a calculated one from the Alexandria database", "space_group": "Cmcm", "cell": {"a": 2.832, "b": 14.321, "c": 4.438}, "sites": [["W", "4c", 0, 0.1035, 0.25], ["Ru", "4c", 0, 0.443, 0.25], ["Pd", "4c", 0, 0.7747, 0.25]]}}, "values": {"formation_energy_eV_per_atom": 0.002, "energy_above_hull_meV_per_atom": 64, "cohesive_energy_eV_per_atom": 6.12, "band_gap_eV": 0.0, "states_at_fermi_level_per_eV_per_atom": 0.74, "unenhanced_sommerfeld_coefficient_mJ_per_K2_per_mol_of_atoms": 1.74, "density_g_per_cm3": 14.78, "volume_Å3_per_atom": 14.65, "magnetic_order": "none", "formation_energy_with_spin_orbit_eV_per_atom": 0.009, "band_gap_with_spin_orbit_eV": 0.0, "states_at_fermi_level_with_spin_orbit_per_eV_per_atom": 0.72, "dimensions_of_bonding": 3, "is_polar": false, "nearest_neighbours_Å": {"W–Ru": 2.68, "Pd–Pd": 2.69}, "neighbours": {"W": "6 Ru at 2.68 Å, 4 Pd (2 at 2.80 and 2 at 2.82 Å) and 2 W at 2.83 Å [anticuboctahedron]", "Ru": "6 W at 2.68 Å, 4 Ru (2 at 2.75 and 2 at 2.83 Å) and 2 Pd at 2.77 Å [anticuboctahedron]", "Pd": "6 Pd (4 at 2.69 and 2 at 2.83 Å), 2 Ru at 2.77 Å and 4 W (2 at 2.80 and 2 at 2.82 Å) [anticuboctahedron]"}, "lowest_mixture_of_other_formulas": [{"formula": "WRu3", "space_group": "P6_3/mmc", "share_of_atoms": 0.444, "formation_energy_eV_per_atom": -0.051, "structure_is_from": "the Materials Project"}, {"formula": "WPd8", "space_group": "I4/mmm", "share_of_atoms": 0.375, "formation_energy_eV_per_atom": -0.107, "structure_is_from": "Alexandria"}, {"formula": "W", "share_of_atoms": 0.181}], "energy_above_that_mixture_meV_per_atom": 64}, "notes_on_the_results": {"notes": ["No lower state came from starting with parallel or opposed spins."]}, "run_times": {"relaxation_and_ground_state": ["The learned potential PET-MAD, first guess at the structure, which DFT may not use (6 atoms): 11 s on 4 vCPUs (Intel Xeon).", "r²SCAN single point, 10 runs: from 6 s (6 atoms, 360 k-points, light settings) to 30 s (12 atoms, 200 k-points, spin-polarised, light settings) on 4 vCPUs, summing to 2.5 min.", "r²SCAN single point, 3 runs (12 atoms, spin-polarised, light settings): from 7 s (225 k-points) to 13 s (200 k-points) on 16 vCPUs (AMD EPYC), summing to 31 s.", "r²SCAN relaxation (6 atoms, 450 k-points, 7 steps): 20 s on 4 vCPUs (AMD EPYC).", "r²SCAN relaxation (6 atoms, 1,080 k-points, 5 steps): 12 s on 16 vCPUs (AMD EPYC).", "r²SCAN single point with band energies (6 atoms, 480 k-points, bands at 415 k-points): 7 s on 16 vCPUs (Intel Xeon).", "r²SCAN single point with density of states (6 atoms, 200 k-points, 1,600-point k-mesh for the density of states): 14 s on 4 vCPUs (AMD EPYC).", "r²SCAN+SOC single point with density of states (6 atoms, 200 k-points, 1,600-point k-mesh for the density of states): 15 s on 16 vCPUs (AMD EPYC).", "Together these used 30 vCPU-minutes."]}}